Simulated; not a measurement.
{"formula": "Rb3FeF6", "space_group": "Fm-3m", "property": "dielectric response", "method": {"name": "r²SCAN+U (U = 2.5 eV on Fe) finite displacements for the vibrations and the Born charges, by forces and Berry phases, and HSE06 perturbation theory for the electronic permittivity, at 0 K, in its magnetic order and averaged over that order's domains", "program": "dft", "known_error": "In our tests of this method on magnetic insulators in which HSE06 gave a value, most of them with a U, the electronic permittivity was typically 5% from the measured one (12 crystals, whose mean errors reached 10%), and the static one typically 7% (15, many measured at room temperature, whose mean errors reached 21%)."}, "notes": ["Perturbation theory here doesn't take r²SCAN with spin, so the electronic permittivity is HSE06's, on the same structure.", "The indices and the reflectance, at normal incidence, hold well below the gap and above the vibrations, and the polarisability is by Clausius and Mossotti's relation.", "Tensors have x along a and y in the plane of a and b, and a Born tensor is that of the atom at its site's listed position, with a row for each direction of the field. An element's sites are numbered in the structure's order.", "The listed frequencies are harmonic, at Γ and transverse, with each degenerate set given once, and a negative one is imaginary. Stability away from Γ wasn't calculated.", "The remaining notes are on the crystal's structure and ground state.", "In our tests on five chlorides and bromides, the gap in r²SCAN with a U was up to 1.5 eV too narrow. We have tested no fluoride, whose gap may be several eV too narrow.", "r²SCAN+U can choose the wrong magnetic order, or give one to a crystal that really has none."], "caution": "Some of these results are doubtful; see the notes after them.", "structure": {"cell": {"a": 9.096}, "sites": [["Rb", "4a", 0, 0, 0], ["Rb", "8c", 0.25, 0.25, 0.25], ["Fe", "4b", 0.5, 0.5, 0.5], ["F", "24e", 0.2869, 0, 0]], "relaxed_in": "r²SCAN+U (U = 2.5 eV on Fe)", "starting_structure": "a calculated one from the Materials Cloud three-dimensional crystals database, as copied in the data set Massive Atomic Diversity"}, "values": {"static_permittivity": null, "electronic_permittivity": 2.07, "ionic_permittivity": null, "refractive_index": 1.44, "principal_refractive_indices": [1.439, 1.439, 1.439], "birefringence": 0.0, "reflectance_below_the_gap": 0.032, "electronic_polarisability_Å3_per_formula_unit": 11.8, "static_permittivity_tensor": null, "electronic_permittivity_tensor": [[2.07, 0, 0], [0, 2.07, 0], [0, 0, 2.07]], "born_charges_e": [{"site": "Rb1", "mean": 1.3}, {"site": "Rb2", "mean": 1.22}, {"site": "Fe", "mean": 3.14}, {"site": "F", "mean": -1.15, "tensor": [[-1.77, 0, 0], [0, -0.84, 0], [0, 0, -0.84]]}], "infrared_active_frequencies_cm-1": [38, 130, 264, 477], "permittivity_that_each_adds": null, "other_optical_frequencies_cm-1": [-81, 45, 115, 228, 402, 541], "highest_polar_longitudinal_frequency_cm-1": 544}, "ground_state": {"method": "r²SCAN+U", "program": "dft", "energy_above_hull_meV_per_atom": 18, "magnetic_order": "antiferromagnetic", "kind_of_order_is_decided_in_this_method": false}, "notes_on_the_results": {"notes": ["The static permittivity is too unsure to count as a result. A vibration at Γ is imaginary, at 81i cm⁻¹, so in r²SCAN+U the crystal would distort, unless zero-point motion or heat holds it. The ions' response holds only at a minimum. Moving the atoms along the vibration at 81i cm⁻¹ would lower the space group to I4/m, R-3 or C2/m, or further, depending on how its components are combined. As calculated, the static permittivity would be 21.0.", "The lowest optical vibration's kinetic energy is 100% F, and the highest one's 100% F.", "The structure's symmetry forbids piezoelectricity.", "For comparison, the crystal was relaxed again and calculated wholly in PBEsol, with a U of 3.5 eV on Fe. Its volume there is 0.4% smaller. Its gap on the k-mesh is then 3.25 eV. That gives a mean electronic permittivity of 2.25 and no firm static one, with the lowest vibration at 83i cm⁻¹. That relaxation, and any run in PBEsol with phonons or Berry phases, count in this record's times, but not in its values.", "The remaining notes are on the crystal's structure and ground state.", "The crystal lies 18 meV per atom above another structure of this formula, one built by analogy with a form of Na₃FeF₆, in space group P2_1/c.", "The magnetic order is undecided, since the lowest states are too close to rank with confidence.", "The gap depends on the order: in r²SCAN+U and on the same k-points, another state, with a net moment of 5.0 μB per formula unit, has a gap that is 0.16 eV narrower."]}, "run_times": {"this_property": ["r²SCAN+U finite-difference Γ-point phonons with their ground state (20 atoms, 36 k-points, spin-polarised): 77 s on 16 vCPUs (AMD EPYC).", "r²SCAN+U single point with Berry-phase polarisation (20 atoms, 4×4×4 k-mesh, spin-polarised): 21 s on 4 vCPUs (AMD EPYC).", "r²SCAN+U single point with Berry-phase polarisation, 8 runs (20 atoms, 4×4×4 k-mesh, spin-polarised): 16 to 24 s each on 16 vCPUs (AMD EPYC), summing to 2.6 min.", "HSE06 single point (20 atoms, 16 k-points, spin-polarised): 26 s on 16 vCPUs (AMD EPYC).", "HSE06 DFPT permittivity and Born charges with their ground state (20 atoms, 16 k-points, further k-points of its own for the field's response, spin-polarised): 2.8 min on 32 vCPUs (AMD EPYC).", "PBEsol+U single point, 2 runs (20 atoms, spin-polarised): 12 s (36 k-points) and 18 s (108 k-points) on 4 vCPUs (AMD EPYC).", "PBEsol+U relaxation (20 atoms, 36 k-points, spin-polarised, 5 steps): 9 s on 16 vCPUs (AMD EPYC).", "PBEsol+U single point with band energies, 2 runs (20 atoms, 108 k-points, spin-polarised): 11 s (bands at 24 k-points) and 14 s (bands at 40 k-points) on 16 vCPUs (AMD EPYC).", "PBEsol+U DFPT Γ-point phonons, permittivity and Born charges with their ground state (20 atoms, 36 k-points, further k-points of its own for the field's response, spin-polarised): 55 s on 16 vCPUs (AMD EPYC).", "Together these used 3.1 vCPU-hours."]}}